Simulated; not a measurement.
{"material": "amorphous Hf₀.₇Ga₀.₃O₁.₈₅ on Ga₂AsP", "family": "amorphous insulators on silicon, germanium and other cubic channels", "design": {"channel": "Ga2AsP", "host": "Hf", "guest": "Ga", "share": 0.3, "nitrogen": 0}, "what": "one cell of amorphous Hf₀.₇Ga₀.₃O₁.₈₅", "formula": "Ga12Hf28O74", "method": "Quenched from the melt with the learned potential PET-MAD, which also gave the vibrations, and relaxed with its cell in r²SCAN (our DFT code). The gap with vibrations is from one snapshot, so its difference from the gap at rest is noisy. A gap is at Γ. It passes over one filled level for every 20 anions, and up to as many empty ones that are spread over fewer than ten atoms. The optical permittivity is from r²SCAN in VASP.", "check_against_measurements": {"summary": "This method failed its check, against internal photoemission from one group on 12 channels and photoemission from seven groups on silicon. Between channels, a change in the insulator's conduction edge over the channel's valence edge was 0.68 eV off (root mean square), where 0.5 was allowed and predicting no change gives 0.70. A change of insulator was 0.69 eV off for electrons, against 0.64, and 0.87 for holes, against 0.92. Without silica, both were about twice as far off as predicting no change. Against internal photoemission, the conduction edges of insulators other than silica lay 0.5 eV too low on silicon, on average, and 0.5 eV too high on germanium. Barriers for holes were 0.7 eV too high on average, and Al₂O₃'s and HfO₂'s on silicon 0.9 to 2.3 eV too high. Nine of the alloy channels weren't compared, SiGe among them. The channel's gap, which the barrier for electrons subtracts, is unchecked, as are the density, the permittivity and the bonds.", "properties": {}}, "caveats": ["By our own rule, a cell is partly crystallised if its cations' strongest Bragg peak is over half a perfect crystal's. Glassy ones have 0.15 to 0.4 of it, and some lie between.", "The hybrid's gaps of these glasses can miss those of real films by about 2 eV either way. Silica's is 9.9 eV against a measured 8.9 (Afanas'ev and Stesmans, 2000)."], "quench_ps": 14.1, "partly_crystallised": false, "density_g_cm3": 7.229, "optical_permittivity_zz": 3.692, "gap_ev": {"r2scan": 4.207, "hse06": 5.282, "dielectric_dependent_pbe0": 6.229, "dielectric_dependent_pbe0_with_vibrations": 5.775}, "cations": {"Ga": {"anions_around": 4.25, "median_bond_angstrom": 1.868}, "Hf": {"anions_around": 6.107, "median_bond_angstrom": 2.1}}, "largest_force_left_ev_angstrom": 0.018, "structure_from_learned_potential": {"lattice_angstrom": [[11.748, 0.0, 0.0], [0.0, 11.748, 0.0], [0.0, 0.0, 11.748]], "sites_fractional": [["O", 0.6699, 0.7688, 0.9722], ["O", 0.6395, 0.8374, 0.7324], ["O", 0.4685, 0.7932, 0.4346], ["Hf", 0.7466, 0.8695, 0.1118], ["Ga", 0.0865, 0.2488, 0.9476], ["O", 0.2162, 0.4173, 0.2037], ["O", 0.5686, 0.9592, 0.0433], ["Hf", 0.2205, 0.152, 0.423], ["Hf", 0.2123, 0.0591, 0.157], ["O", 0.7351, 0.2352, 0.6378], ["Ga", 0.3123, 0.5654, 0.601], ["O", 0.56, 0.0257, 0.5884], ["O", 0.3858, 0.7591, 0.8893], ["Ga", 0.2397, 0.725, 0.2081], ["Hf", 0.8276, 0.3794, 0.7329], ["Ga", 0.5683, 0.6944, 0.0587], ["Hf", 0.3048, 0.842, 0.4699], ["O", 0.548, 0.0509, 0.356], ["Hf", 0.0379, 0.7539, 0.0489], ["O", 0.436, 0.7693, 0.1083], ["O", 0.2439, 0.9833, 0.9829], ["O", 0.1613, 0.2533, 0.5571], ["Hf", 0.5917, 0.5391, 0.5394], ["Hf", 0.079, 0.3218, 0.1912], ["O", 0.1323, 0.3207, 0.8177], ["O", 0.4031, 0.8526, 0.6213], ["O", 0.9695, 0.0282, 0.7562], ["Ga", 0.6942, 0.0844, 0.6453], ["O", 0.5404, 0.5579, 0.1276], ["Hf", 0.4827, 0.7241, 0.2838], ["O", 0.0137, 0.0937, 0.5409], ["O", 0.7467, 0.4541, 0.5941], ["O", 0.9941, 0.3801, 0.6461], ["O", 0.32, 0.8258, 0.2939], ["O", 0.3831, 0.0171, 0.1448], ["Hf", 0.7702, 0.2637, 0.158], ["Hf", 0.0645, 0.3911, 0.4888], ["O", 0.7561, 0.432, 0.1116], ["O", 0.0171, 0.838, 0.9015], ["O", 0.9261, 0.7477, 0.3956], ["O", 0.9027, 0.818, 0.1592], ["O", 0.0229, 0.1024, 0.9515], ["O", 0.0273, 0.5548, 0.426], ["Hf", 0.9467, 0.1483, 0.3788], ["O", 0.7103, 0.9962, 0.2176], ["O", 0.182, 0.1032, 0.7578], ["O", 0.4786, 0.3954, 0.2735], ["O", 0.0433, 0.6327, 0.6714], ["O", 0.1032, 0.0502, 0.3144], ["O", 0.8947, 0.9806, 0.3542], ["Hf", 0.6505, 0.4914, 0.2481], ["Hf", 0.8564, 0.1025, 0.8904], ["O", 0.4106, 0.4871, 0.5107], ["O", 0.4593, 0.9553, 0.8519], ["Hf", 0.1209, 0.9875, 0.8588], ["O", 0.7678, 0.1497, 0.4046], ["O", 0.1655, 0.2069, 0.0809], ["O", 0.2831, 0.1658, 0.2704], ["O", 0.2387, 0.693, 0.5354], ["Ga", 0.463, 0.0819, 0.4822], ["Hf", 0.3671, 0.4716, 0.1665], ["O", 0.6791, 0.8523, 0.42], ["Ga", 0.3611, 0.8574, 0.7655], ["O", 0.5022, 0.6488, 0.6288], ["O", 0.6345, 0.761, 0.1989], ["O", 0.0019, 0.3564, 0.0285], ["O", 0.5817, 0.3662, 0.4889], ["O", 0.3845, 0.2209, 0.4687], ["O", 0.7528, 0.4207, 0.8744], ["O", 0.7066, 0.0633, 0.8003], ["O", 0.344, 0.6135, 0.2545], ["O", 0.3142, 0.0143, 0.4782], ["Hf", 0.7415, 0.3067, 0.4812], ["Hf", 0.8778, 0.4666, 0.9841], ["Hf", 0.0614, 0.1957, 0.688], ["Hf", 0.5494, 0.0647, 0.1882], ["O", 0.1102, 0.6327, 0.8822], ["O", 0.5689, 0.5917, 0.369], ["Ga", 0.9371, 0.9702, 0.6124], ["Hf", 0.5765, 0.8057, 0.5816], ["O", 0.1069, 0.9085, 0.1456], ["Ga", 0.7307, 0.996, 0.3889], ["O", 0.9706, 0.4402, 0.2395], ["Ga", 0.4413, 0.358, 0.4237], ["O", 0.9107, 0.2349, 0.7863], ["O", 0.7221, 0.3544, 0.3109], ["O", 0.1791, 0.4751, 0.5868], ["Ga", 0.0661, 0.7547, 0.77], ["Hf", 0.6361, 0.923, 0.872], ["O", 0.9394, 0.6102, 0.0722], ["Hf", 0.1045, 0.4851, 0.7495], ["O", 0.7898, 0.9554, 0.9688], ["O", 0.7894, 0.9858, 0.5689], ["O", 0.0, 0.829, 0.629], ["O", 0.946, 0.4839, 0.8268], ["O", 0.2788, 0.558, 0.7576], ["O", 0.7809, 0.6024, 0.3018], ["O", 0.1287, 0.8438, 0.4278], ["Hf", 0.0218, 0.8848, 0.2962], ["O", 0.3432, 0.5039, 0.0032], ["O", 0.6095, 0.211, 0.1524], ["O", 0.6993, 0.6769, 0.5404], ["Hf", 0.9504, 0.598, 0.2674], ["Hf", 0.3993, 0.9078, 0.0094], ["Ga", 0.7688, 0.7251, 0.4093], ["O", 0.2102, 0.7201, 0.0548], ["O", 0.0956, 0.2703, 0.3582], ["O", 0.9122, 0.3066, 0.4594], ["Hf", 0.2809, 0.628, 0.915], ["O", 0.2008, 0.8518, 0.7708], ["O", 0.8041, 0.2107, 0.0039], ["O", 0.0849, 0.7069, 0.2363], ["O", 0.926, 0.2089, 0.2183], ["Hf", 0.0605, 0.7045, 0.5152]]}, "structure_after_r2scan": {"lattice_angstrom": [[11.507, -0.09, -0.019], [-0.09, 11.781, -0.053], [-0.019, -0.053, 11.892]], "sites_fractional": [["O", 0.6719, 0.7702, 0.9737], ["O", 0.6221, 0.8307, 0.7371], ["O", 0.4805, 0.7897, 0.4453], ["Hf", 0.75, 0.8725, 0.1066], ["Ga", 0.0875, 0.2516, 0.9492], ["O", 0.2198, 0.4159, 0.2112], ["O", 0.5617, 0.9566, 0.04], ["Hf", 0.2266, 0.1527, 0.4166], ["Hf", 0.2095, 0.0609, 0.1516], ["O", 0.7292, 0.2384, 0.6348], ["Ga", 0.3238, 0.5632, 0.6065], ["O", 0.5625, 0.0304, 0.5762], ["O", 0.3983, 0.7514, 0.8889], ["Ga", 0.2509, 0.7311, 0.2043], ["Hf", 0.8238, 0.382, 0.7346], ["Ga", 0.5703, 0.6949, 0.0615], ["Hf", 0.3119, 0.8393, 0.4765], ["O", 0.5498, 0.046, 0.3449], ["Hf", 0.04, 0.755, 0.0481], ["O", 0.4388, 0.769, 0.1132], ["O", 0.2376, 0.991, 0.9825], ["O", 0.155, 0.2429, 0.5536], ["Hf", 0.5853, 0.5463, 0.5402], ["Hf", 0.0784, 0.3221, 0.1928], ["O", 0.1315, 0.3154, 0.8171], ["O", 0.4141, 0.8554, 0.6226], ["O", 0.9606, 0.0235, 0.7608], ["Ga", 0.6953, 0.0889, 0.6475], ["O", 0.5477, 0.5557, 0.123], ["Hf", 0.4912, 0.7273, 0.2901], ["O", 0.9864, 0.0892, 0.5496], ["O", 0.7476, 0.458, 0.5952], ["O", 0.9946, 0.3776, 0.6449], ["O", 0.3296, 0.8223, 0.3042], ["O", 0.3754, 0.0047, 0.1456], ["Hf", 0.7674, 0.2592, 0.1566], ["Hf", 0.0698, 0.3907, 0.4899], ["O", 0.7583, 0.4264, 0.1132], ["O", 0.0138, 0.84, 0.9033], ["O", 0.9292, 0.7472, 0.3961], ["O", 0.9054, 0.822, 0.1564], ["O", 0.0239, 0.1051, 0.9469], ["O", 0.0353, 0.5552, 0.428], ["Hf", 0.9467, 0.1484, 0.384], ["O", 0.7126, 0.0097, 0.2016], ["O", 0.1779, 0.0958, 0.7477], ["O", 0.4858, 0.3955, 0.2659], ["O", 0.0465, 0.6289, 0.6761], ["O", 0.103, 0.051, 0.3257], ["O", 0.8913, 0.9822, 0.3488], ["Hf", 0.6521, 0.4865, 0.2463], ["Hf", 0.8523, 0.104, 0.8892], ["O", 0.3985, 0.4954, 0.4827], ["O", 0.451, 0.9542, 0.856], ["Hf", 0.119, 0.9864, 0.8549], ["O", 0.7647, 0.1454, 0.4178], ["O", 0.1657, 0.2112, 0.0813], ["O", 0.2895, 0.1642, 0.2649], ["O", 0.2424, 0.6933, 0.5451], ["Ga", 0.4657, 0.0853, 0.4696], ["Hf", 0.3697, 0.4734, 0.165], ["O", 0.6873, 0.8588, 0.4067], ["Ga", 0.3705, 0.8471, 0.7646], ["O", 0.4785, 0.6077, 0.6474], ["O", 0.6417, 0.7649, 0.1986], ["O", 0.0034, 0.3592, 0.03], ["O", 0.5809, 0.3772, 0.4851], ["O", 0.3916, 0.2242, 0.4604], ["O", 0.7488, 0.4233, 0.8747], ["O", 0.696, 0.0649, 0.8012], ["O", 0.3497, 0.6155, 0.25], ["O", 0.3179, 0.0137, 0.473], ["Hf", 0.7406, 0.3118, 0.4807], ["Hf", 0.8771, 0.4671, 0.9853], ["Hf", 0.0555, 0.1916, 0.686], ["Hf", 0.5415, 0.0643, 0.1772], ["O", 0.1046, 0.6399, 0.8964], ["O", 0.5748, 0.5953, 0.3646], ["Ga", 0.9254, 0.9594, 0.6216], ["Hf", 0.5992, 0.8458, 0.5746], ["O", 0.1087, 0.9133, 0.1535], ["Ga", 0.7239, 0.0024, 0.3622], ["O", 0.9724, 0.4413, 0.2399], ["Ga", 0.4408, 0.365, 0.4136], ["O", 0.9024, 0.2337, 0.7825], ["O", 0.7218, 0.3477, 0.31], ["O", 0.1878, 0.4676, 0.5919], ["Ga", 0.0648, 0.75, 0.7763], ["Hf", 0.63, 0.921, 0.8727], ["O", 0.9396, 0.6107, 0.0748], ["Hf", 0.1066, 0.4786, 0.7494], ["O", 0.7883, 0.958, 0.9651], ["O", 0.7687, 0.9584, 0.5952], ["O", 0.0003, 0.825, 0.6356], ["O", 0.9484, 0.4795, 0.8294], ["O", 0.2721, 0.5563, 0.766], ["O", 0.7856, 0.5994, 0.3038], ["O", 0.1322, 0.8422, 0.433], ["Hf", 0.0241, 0.8855, 0.3016], ["O", 0.3318, 0.5071, 0.0076], ["O", 0.6, 0.2116, 0.1442], ["O", 0.6906, 0.6922, 0.5403], ["Hf", 0.9579, 0.598, 0.2703], ["Hf", 0.3868, 0.8979, 0.008], ["Ga", 0.7668, 0.724, 0.4059], ["O", 0.2227, 0.7461, 0.0513], ["O", 0.1011, 0.2723, 0.3578], ["O", 0.9132, 0.3091, 0.4573], ["Hf", 0.2795, 0.63, 0.9168], ["O", 0.2063, 0.8447, 0.78], ["O", 0.8058, 0.213, 0.0036], ["O", 0.0919, 0.709, 0.2307], ["O", 0.9239, 0.2071, 0.2235], ["Hf", 0.0645, 0.7035, 0.5213]]}, "run_times": ["r²SCAN and HSE06 on the channel's crystal in our DFT code (8 atoms): 49 s on 16 vCPUs (AMD EPYC).", "melt, quench and vibrations of the glass with PET-MAD, 6 runs (114 atoms): 1,248 to 3,515 s each on 4 vCPUs (AMD EPYC, Intel Xeon).", "r²SCAN relaxation of the glass in our DFT code, 6 runs (114 atoms): 141 to 385 s each on 16 vCPUs (AMD EPYC).", "levels of the glass in our DFT code, once with HSE06 and twice with dielectric-dependent PBE0, 6 runs (114 atoms): 635 to 1,113 s each on 16 vCPUs (AMD EPYC, Intel Xeon).", "melt and quench of the insulator on the channel with PET-MAD, 10 runs (231 atoms): 553 to 1,708 s each on 16 vCPUs (AMD EPYC, Intel Xeon).", "r²SCAN relaxation of the stack in our DFT code, 10 runs (231 atoms): 288 to 601 s each on 16 vCPUs (AMD EPYC, Intel Xeon)."]}